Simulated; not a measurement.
{"formula": "HoNiSb", "space_group": "F-43m", "property": "electronic permittivity and Born charges", "method": {"name": "HSE06 perturbation theory, with the ions held, on the structure from r²SCAN", "program": "our DFT code", "known_error": "In our tests of HSE06 on 19 crystals without moments, the electronic permittivity was typically 2% from the measured one, and at worst 35% too low, but no tested crystal had 4f in the core."}, "notes": ["The indices and the reflectance, at normal incidence, hold well below the gap and above the vibrations, and the polarisability is by Clausius and Mossotti's relation.", "The structure's stability wasn't tested in HSE06.", "The values leave out spin–orbit coupling.", "The remaining notes are on the crystal's structure and ground state.", "Ho is calculated as trivalent, with its 4f electrons held in the core, so their moment and levels are left out. Its PAW file is pslibrary's, regenerated with an added f projector that was set by agreement with VASP.", "The ground state's values with spin–orbit coupling are our DFT code's without it, plus the changes that VASP finds in r²SCAN, since our DFT code can't add it with our PAW files that hold 4f electrons in the core."], "caution": "Some of these results are doubtful; see the notes after them.", "structure": {"cell": {"a": 6.288}, "sites": [["Ho", "4a", 0, 0, 0], ["Ni", "4c", 0.25, 0.25, 0.25], ["Sb", "4b", 0.5, 0.5, 0.5]], "relaxed_in": "r²SCAN", "starting_structure": "a measured one from the Crystallography Open Database"}, "values": {"electronic_permittivity": 15.1, "refractive_index": 3.89, "principal_refractive_indices": [3.886, 3.886, 3.886], "birefringence": 0.0, "reflectance_below_the_gap": 0.349, "electronic_polarisability_Å3_per_formula_unit": 12.2, "electronic_permittivity_tensor": [[15.1, 0, 0], [0, 15.1, 0], [0, 0, 15.1]], "born_charges_e": [{"site": "Ho", "mean": 2.32}, {"site": "Ni", "mean": -2.03}, {"site": "Sb", "mean": -0.29}]}, "ground_state": {"method": "r²SCAN", "program": "our DFT code", "energy_above_hull_meV_per_atom": 0, "magnetic_order_without_4f_moments": "none"}, "notes_on_the_results": {"notes": ["Where the gap without exact exchange is narrow or closed, as it is here, HSE06's electronic permittivity can be far off.", "The remaining notes are on the crystal's structure and ground state.", "Without spin–orbit coupling, a narrow gap in r²SCAN of a compound of Sb, Te, Hg or Tl can be too wide as well as too narrow."]}, "run_times": {"this_property": ["Our DFT code, HSE06 single point (3 atoms, 5×5×5 k-mesh): 12 s on 16 vCPUs (AMD EPYC).", "Our DFT code, HSE06 DFPT permittivity and Born charges with their ground state (3 atoms, 5×5×5 k-mesh, 8×8×8 non-uniform k-mesh for the field's response in a reduced basis, 3×3×3 k-mesh for the exact exchange in that response): 1.8 min on 16 vCPUs (AMD EPYC).", "Together these used 33 vCPU-minutes."]}}